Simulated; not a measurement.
{"formula": "La3RuSn2", "space_group": "Pnma", "property": "Mössbauer parameters", "of": {"nucleus": "99Ru"}, "method": {"name": "r²SCAN", "program": "dft", "known_error": "In our tests its isomer shifts missed 11 measured ones by 0.06 mm/s on average, of a range of 1.9."}, "notes": ["The parameters are for atoms at rest. Velocities are for the γ ray of 89.4 keV. The coupling is eQVzz, for the excited level's tabulated quadrupole moment Q of +231 mb (Stone, IAEA, INDC(NDS)-0833, 2021).", "The isomer shift is against Ru metal, from the density at the nucleus by a straight line that is fitted to the measured shifts of 11 sites. Four of those are complex ions, which we calculated in salts of our own choice. We haven't compared this nucleus's calculated couplings with measured ones.", "Spin–orbit coupling is left out, which can move the gradients at and beside Sn. In our tests it moved some heavy elements' by next to nothing, and Bi's in Bi₂Se₃ by over half.", "Where the asymmetry is near 1, the signs and Vzz's axis say little."], "values": {"sites": {"Ru": {"isomer_shift_mm_per_s": -0.19, "quadrupole_coupling_mm_per_s": 0.93, "Vzz_1e21_V_per_m2": 12.0, "asymmetry": 0.86, "Vzz_axis": "at 83° to its shortest bond (to Sn)"}}}, "structure": {"cell": {"a": 13.079, "b": 4.372, "c": 12.686}, "sites": [["La", "4c", 0.0499, 0.25, 0.1311], ["La", "4c", 0.2411, 0.25, 0.7901], ["La", "4c", 0.3822, 0.25, 0.0403], ["Ru", "4c", 0.1395, 0.25, 0.3704], ["Sn", "4c", 0.3117, 0.25, 0.4952], ["Sn", "4c", 0.4942, 0.25, 0.8108]], "relaxed_in": "r²SCAN", "starting_structure": "a calculated one from the Alexandria database"}, "ground_state": {"method": "r²SCAN", "program": "dft", "energy_above_hull_meV_per_atom": 27, "magnetic_order": "none"}, "notes_on_the_results": {"notes": ["By Löwdin's projections, Ru's d orbitals hold 7.51 electrons, and dxy + dx²−y² − (dxz + dyz)/2 − dz² is −0.18, with z along the axis of Vzz. These counts move charge from anions to cations, so they compare only between sites with like neighbours, and to about 0.03 electron. A positive imbalance makes Vzz more positive, but uneven p orbitals, which aren't counted, often outweigh it."]}, "run_times": {"this_property": ["r²SCAN single point with electric field gradients, 2 runs (24 atoms): 49 s (126 k-points) and 70 s (264 k-points) on 16 vCPUs (Intel Xeon).", "r²SCAN single point (24 atoms, 126 k-points): 29 s on 16 vCPUs (AMD EPYC).", "Together these used 39 vCPU-minutes."]}}